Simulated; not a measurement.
{"formula": "CsHgRhCl6", "space_group": "P312", "property": "band gap", "method": {"name": "HSE06, without phonons or spin–orbit coupling, but for the values that name the coupling", "program": "dft", "known_error": "In our tests on 13 compounds of Ru, Rh or Os without moments, to which it gave under 2.3 eV, HSE06's gap was always wider than the measured one, by 0.35 eV on average."}, "notes": ["If this gap lies between the filled and the empty d levels of Rh, excitations within that shell can absorb light far below it.", "HSE06's band edges were sought on its k-mesh, at points where the ground state's bands lie at or near their edges, and where its own levels pointed to a narrower gap. So a place that symmetry doesn't fix is usually taken from those bands, and is only rough.", "The change that spin–orbit coupling makes to the gap is from HSE06 made self-consistent with it.", "Coordinates of k are in the reciprocal axes of the conventional cell."], "values": {"band_gap_eV": 3.63, "gap_type": "indirect, but nearly direct", "valence_top_at": "L", "conduction_bottom_at": "near k = (0.67, −0.33, 0.08)", "least_direct_gap_eV": 3.65, "least_direct_gap_at": "near k = (0.67, −0.33, 0.08)", "band_gap_with_spin_orbit_eV": 3.58, "gap_type_with_spin_orbit": "direct, or nearly so", "least_direct_gap_with_spin_orbit_eV": 3.58}, "structure": {"cell": {"a": 6.564, "c": 7.612}, "sites": [["Cs", "1a", 0, 0, 0], ["Hg", "1d", "1/3", "2/3", 0.5], ["Rh", "1f", "2/3", "1/3", 0.5], ["Cl", "6l", 0.3813, 0.0392, 0.6795]], "relaxed_in": "r²SCAN+rVV10", "starting_structure": "a calculated one from the Alexandria database"}, "ground_state": {"method": "r²SCAN+rVV10", "program": "dft", "energy_above_hull_meV_per_atom": 52, "band_gap_eV": 2.3, "band_gap_with_spin_orbit_eV": 2.26, "magnetic_order": "none"}, "run_times": {"this_property": ["HSE06 single point with band energies, 2 runs (9 atoms): 22 s (3×3×3 k-mesh, bands at 3 k-points) and 36 s (48 k-points, bands at 5 k-points) on 16 vCPUs (Intel Xeon).", "HSE06+SOC single point with band energies (9 atoms, 3×3×3 k-mesh, bands at 3 k-points): 89 s on 16 vCPUs (AMD EPYC).", "Together these used 39 vCPU-minutes."]}}